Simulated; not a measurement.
{"formula": "Co3Ni4", "space_group": "I4/mmm", "property": "Bader charges", "method": {"name": "r²SCAN, with Bader's analysis of the density", "program": "our DFT code", "known_error": "In our tests on over 100 crystals, our DFT code's and VASP's mean charges of an element differed by 0.01 e in the median, and by about 0.3 e at most, in perchlorates, where our DFT code's match a calculation with all the electrons."}, "notes": ["Sites are numbered by element in the order of the structure's list, and are given only where an element's atoms differ by 0.05 e or more.", "A Bader charge is not an oxidation state: in a salt it's usually smaller, and in an alloy it also counts how the atoms share the space.", "Our own script averages the atoms' charges, and gives any maximum of the density on a bond between two like atoms of a non-metal or metalloid to those atoms.", "Electrons between the atoms, as in an electride, count as an atom's unless the density has a maximum there.", "The remaining notes are on the crystal's structure and ground state.", "r²SCAN puts the magnetic metals Cr, Fe and Co too low in energy beside many of their compounds, so one that has been made can seem unstable, most of all where that element is among its competing phases.", "r²SCAN can give a metal moments that are too large, or that the real one lacks, and can choose the wrong order."], "values": {"mean_charges_e": {"Co": 0.11, "Ni": -0.08}, "charges_of_unlike_sites_e": {"Co1": 0.16, "Co2": 0.08}, "mean_basin_volumes_Å3": {"Co": 10.4, "Ni": 10.7}}, "structure": {"cell": {"a": 2.459, "c": 24.513}, "sites": [["Co", "2a", 0, 0, 0], ["Co", "4e", 0, 0, 0.2855], ["Ni", "4e", 0, 0, 0.1434], ["Ni", "4e", 0, 0, 0.4287]], "relaxed_in": "r²SCAN", "starting_structure": "a calculated one from the Alexandria database"}, "ground_state": {"method": "r²SCAN", "program": "our DFT code", "energy_above_hull_meV_per_atom": 19, "magnetic_order": "ferromagnetic"}, "run_times": {"this_property": ["Our DFT code, r²SCAN single point with Bader charges (7 atoms, 1,323 k-points, spin-polarised): 1.8 min on 4 vCPUs (AMD EPYC)."]}}